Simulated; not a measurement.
{"compound": "Zr(C11H19O4)2(OtBu)2", "formula": "C30H56O10Zr", "g_per_mol": 668.0, "ligands_with_charges_guessed_from_their_bond_lengths": {"C11H19O4": "CC(C)(C)OC(=O)C=C([O-])OC(C)(C)C, bound by 2 O", "OtBu": "CC(C)(C)[O-], bound by 1 O"}, "crystal": "The start is a measured structure (at 105 K, Pothiraja et al., 2009, doi:10.1039/b810528f; COD 7000239). Some of its sites were disordered, and only one of each was kept. As it's used here, it's in P-1 and is made of molecules, with 4 C30H56O10Zr in a primitive cell.", "method": "Plane-wave PAW DFT in VASP 6.6.1, at 520 eV, without spin–orbit coupling. rev-vdW-DF2 relaxed the crystal, with its cell and in its starting symmetry unless a mode at Γ proved clearly unstable, and the free molecule. r²SCAN-D4, r²SCAN+rVV10 and, in all but the dearest crystals, PBE0-D4 are single points on those structures. The compound is taken to stay this crystal and to evaporate whole: melting, other crystal forms, the loss of a ligand and decomposition weren't calculated, so a value doesn't show that it can be sublimed. Each molecule is in a cube that keeps it over 9 Å from its images, with a dipole correction. The crystal's k-mesh is 2×1×1 for its energies, in a primitive cell of 13.8×15.9×16.8 Å, and repeats over at least 10.5 Å for its relaxation. PBE0's exact exchange is cut off at 7 Å in both phases. No larger or smaller molecule was tried in the vapour. Its vibrations weren't calculated, so it has no vapour pressure, and the crystal's stability is untested.", "known_errors": ["In a check against measurements, rev-vdW-DF2 met our marks for enthalpies and temperatures, but missed our mark for changes between like compounds. They're mostly halides, carbonyls, cyclopentadienyls and β-diketonates, with no amide or alkoxide. Some vibrations, single points and gases' shapes were redone after its first scores.", "On 69 measured crystals the enthalpy's mean error was 13% in rev-vdW-DF2, 13% in r²SCAN-D4, 19% in r²SCAN+rVV10 and 11% in PBE0-D4, with biases of +8%, +3%, +17% and +3%. Part of that is the measurements', as two of one compound differ by 13% on average, in the 39 that have several. In rev-vdW-DF2 the change between 92 like pairs was off by 14 kJ/mol (81% of its mean size), with the right sign in 40 of the 53 changes of 10 kJ/mol or more.", "On 29, the kelvins at which a measured pressure is reached were off by 8%, 12%, 8% and 12%, in that order of methods, and the pressures by a mean 1.0, 1.6, 1.0 and 1.7 powers of ten. For the 16 metal-organics, hypothetical packings included, log10 of the calculated pressure over the measured one averaged +1.2, +1.9, +0.1 and +2.4, and 9 M(acac)3's entropies of sublimation were 12 to 20% too high, which r²SCAN+rVV10's high enthalpies offset.", "Hypothetical packings were off by 24% in 25 enthalpies and 15% in 6 temperatures, in rev-vdW-DF2. The worst temperature, ZrBr4's, was off by -44%.", "A second DFT program, our DFT code, repeated 44 early crystals' static energies on the same structures. It differed by a mean 1.5% in r²SCAN+rVV10, but was always lower in rev-vdW-DF2: by 4 to 7% for compounds with carbon, and by up to 18% for halides.", "In small crystals, 680 eV (six tested) or finer grids (five) moved the static energies by 0.6% at most. Another 3 Å on the least vacuum and the mesh's least repeat (eleven) moved them by up to 0.3%, or 2% in SbI3. A larger cell for the vibrations moved six crystals' entropies by up to 1.6%, and their lowest optical modes by up to 7%, but in 39 whose first cell had forces of over 0.04 eV/Å it moved the entropy by up to 6%, and in 17 of those a low mode by 10 to 58%. ", "For a random 30 early molecules of over 35 atoms, a longer search of the gas's shapes, from another seed, gained at most 0.6 kJ/mol (0.3% of the static energy). "], "spin": {"net_unpaired_electrons": "0", "about": "No other spin of the crystal's own molecule was calculated."}, "sublimation": [{"change": "Zr(C11H19O4)2(OtBu)2, crystal → Zr(C11H19O4)2(OtBu)2, gas", "static_energy_kJ_per_mol": {"rev-vdW-DF2": 158.5, "r²SCAN-D4": 138.2, "r²SCAN+rVV10": 163.2, "PBE0-D4": 133.5, "range": "29.7 kJ/mol, 20% of their mean size"}, "enthalpy_at_298_K_kJ_per_mol_guessed_as_2RT_less": {"rev-vdW-DF2": 153.5, "r²SCAN-D4": 133.2, "r²SCAN+rVV10": 158.3, "PBE0-D4": 128.6, "range": "29.7 kJ/mol, 21% of their mean size"}}], "parts_of_the_first_static_energy_kJ_per_mol": {"parting_the_rigid_molecules_in_rev-vdW-DF2": 166.4, "their_relaxing_in_the_gas_in_rev-vdW-DF2": -7.9, "the_D4_term_of_r²SCAN-D4": 101.4, "the_D4_term_of_PBE0-D4": 156.1}, "in_rev-vdW-DF2": {"mean_bonds_Å": {"measured": {"Zr–O": 2.082}, "relaxed_crystal": {"Zr–O": 2.1}, "gas": {"Zr–O": 2.097}}, "crystal": {"density_g_per_cm3": 1.212, "short_contacts_between_molecules_Å": {"C···H": 2.7, "H···H": 2.15, "O···H": 2.46}, "space_group": "P-1", "hall_symbol": "-P 1", "cell_Å_and_degrees": [13.774, 15.926, 16.831, 84.886, 88.654, 84.479], "fractional_sites": "Zr 0.7716 0.2200 0.4903; Zr 0.7780 0.7429 0.9773; O 0.8289 0.1788 0.7478; O 0.7630 0.4483 0.6251; O 0.4541 0.2647 0.5410; O 0.5937 0.3726 0.3078; O 0.8061 0.1825 0.6133; O 0.7691 0.3440 0.5404; O 0.6190 0.2329 0.5333; O 0.7025 0.2923 0.3900; O 0.9023 0.2338 0.4485; O 0.7566 0.1053 0.4637; O 0.5937 0.8950 0.7997; O 0.6777 0.0034 0.0320; O 0.8219 0.6383 0.2238; O 0.5126 0.6841 0.1203; O 0.6996 0.8074 0.8778; O 0.7469 0.8705 0.0160; O 0.8172 0.7022 0.0973; O 0.6311 0.7316 0.0352; O 0.7703 0.6315 0.9410; O 0.9112 0.7635 0.9450; C 0.8092 0.2223 0.6764; C 0.7748 0.3657 0.6109; C 0.5407 0.2684 0.5018; C 0.6146 0.3242 0.3763; C 0.7942 0.3101 0.6797; C 0.5335 0.3139 0.4264; C 0.8575 0.0687 0.8492; C 0.9280 0.0492 0.7123; C 0.7452 0.0504 0.7379; C 0.7266 0.5953 0.6064; C 0.6341 0.5021 0.5286; C 0.8123 0.5203 0.4960; C 0.3381 0.2412 0.6424; C 0.5058 0.2729 0.6793; C 0.4801 0.1314 0.6283; C 0.6065 0.4423 0.1802; C 0.7201 0.3124 0.2159; C 0.7389 0.4487 0.2797; C 0.9813 0.3379 0.3653; C 0.0484 0.2770 0.4986; C 0.0509 0.1858 0.3832; C 0.8893 0.9987 0.4541; C 0.7462 0.0090 0.3635; C 0.7249 0.9639 0.5100; C 0.8398 0.0849 0.7596; C 0.7335 0.5159 0.5612; C 0.4473 0.2261 0.6244; C 0.6685 0.3932 0.2461; C 0.9954 0.2585 0.4240; C 0.7790 0.0194 0.4480; C 0.6453 0.8776 0.8673; C 0.6893 0.9341 0.9906; C 0.7717 0.6687 0.1579; C 0.6073 0.6946 0.1019; C 0.6350 0.9409 0.9202; C 0.6715 0.6612 0.1632; C 0.5207 0.8793 0.6782; C 0.5501 0.7524 0.7774; C 0.6917 0.8138 0.7015; C 0.6647 0.9360 0.1683; C 0.8259 0.9872 0.1159; C 0.6806 0.0912 0.1359; C 0.9495 0.6041 0.3142; C 0.9858 0.5962 0.1686; C 0.9471 0.7392 0.2248; C 0.3419 0.7079 0.1244; C 0.4397 0.8270 0.0743; C 0.4275 0.7031 0.9911; C 0.6363 0.5457 0.9419; C 0.8082 0.4829 0.9713; C 0.7635 0.5458 0.8320; C 0.0802 0.7582 0.9782; C 0.0190 0.6600 0.8844; C 0.0176 0.8166 0.8431; C 0.5910 0.8323 0.7393; C 0.7145 0.0019 0.1144; C 0.9282 0.6459 0.2306; C 0.4309 0.7322 0.0749; C 0.7446 0.5515 0.9215; C 0.0070 0.7493 0.9129; H 0.7965 0.3360 0.7372; H 0.4631 0.3442 0.4070; H 0.7955 0.0972 0.8833; H 0.9243 0.0959 0.8651; H 0.8657 0.0000 0.8665; H 0.9160 0.0593 0.6478; H 0.9414 0.9806 0.7291; H 0.9936 0.0791 0.7265; H 0.7314 0.0612 0.6737; H 0.6829 0.0802 0.7709; H 0.7501 0.9819 0.7556; H 0.6720 0.5910 0.6551; H 0.7055 0.6514 0.5652; H 0.7974 0.6028 0.6327; H 0.5806 0.4943 0.5778; H 0.6381 0.4463 0.4944; H 0.6076 0.5583 0.4893; H 0.8165 0.4648 0.4615; H 0.8840 0.5250 0.5222; H 0.7947 0.5775 0.4552; H 0.3141 0.3095 0.6377; H 0.3218 0.2153 0.7036; H 0.2960 0.2105 0.6002; H 0.4857 0.3418 0.6701; H 0.5846 0.2605 0.6691; H 0.4884 0.2528 0.7419; H 0.5587 0.1199 0.6160; H 0.4399 0.1008 0.5848; H 0.4641 0.1021 0.6884; H 0.5629 0.4969 0.2030; H 0.5567 0.4012 0.1562; H 0.6540 0.4660 0.1315; H 0.6664 0.2682 0.2042; H 0.7735 0.2803 0.2586; H 0.7577 0.3292 0.1590; H 0.6987 0.5047 0.3031; H 0.7885 0.4715 0.2320; H 0.7824 0.4135 0.3277; H 0.9396 0.3249 0.3135; H 0.9410 0.3901 0.3946; H 0.0521 0.3585 0.3436; H 0.0526 0.2211 0.5424; H 0.0080 0.3302 0.5264; H 0.1231 0.2935 0.4839; H 0.0634 0.1294 0.4255; H 0.1220 0.2038 0.3597; H 0.0081 0.1697 0.3333; H 0.9266 0.0410 0.4107; H 0.9131 0.0086 0.5142; H 0.9117 0.9326 0.4421; H 0.6669 0.0242 0.3584; H 0.7831 0.0520 0.3204; H 0.7650 0.9433 0.3483; H 0.7496 0.9723 0.5702; H 0.7385 0.8962 0.4999; H 0.6457 0.9824 0.5073; H 0.5862 0.9977 0.9054; H 0.6414 0.6327 0.2183; H 0.4490 0.8944 0.7064; H 0.5111 0.8393 0.6294; H 0.5487 0.9387 0.6532; H 0.4804 0.7691 0.8083; H 0.6009 0.7172 0.8204; H 0.5357 0.7113 0.7307; H 0.7426 0.7772 0.7437; H 0.7220 0.8732 0.6797; H 0.6843 0.7771 0.6498; H 0.6863 0.8714 0.1521; H 0.5848 0.9490 0.1644; H 0.6854 0.9401 0.2305; H 0.8522 0.9218 0.1057; H 0.8511 0.0015 0.1745; H 0.8579 0.0304 0.0699; H 0.7156 0.1384 0.0959; H 0.7007 0.0986 0.1977; H 0.6008 0.1036 0.1306; H 0.9056 0.6381 0.3588; H 0.9323 0.5377 0.3192; H 0.0272 0.6057 0.3273; H 0.9670 0.5301 0.1732; H 0.9720 0.6246 0.1076; H 0.0643 0.5950 0.1806; H 0.8999 0.7728 0.2680; H 0.9335 0.7700 0.1646; H 0.0235 0.7443 0.2397; H 0.3447 0.7282 0.1850; H 0.3388 0.6388 0.1291; H 0.2746 0.7385 0.0963; H 0.4476 0.8441 0.1358; H 0.3731 0.8624 0.0495; H 0.5020 0.8469 0.0377; H 0.4887 0.7237 0.9539; H 0.3586 0.7301 0.9630; H 0.4295 0.6336 0.9939; H 0.5921 0.5983 0.9093; H 0.6120 0.4857 0.9252; H 0.6225 0.5499 0.0063; H 0.8860 0.4885 0.9573; H 0.7912 0.4189 0.9594; H 0.7959 0.4904 0.0353; H 0.8408 0.5525 0.8170; H 0.7188 0.5970 0.7977; H 0.7449 0.4849 0.8129; H 0.0681 0.8218 0.9998; H 0.1559 0.7490 0.9553; H 0.0714 0.7110 0.0292; H 0.0071 0.6127 0.9346; H 0.0923 0.6451 0.8588; H 0.9646 0.6548 0.8385; H 0.0901 0.8083 0.8139; H 0.0076 0.8803 0.8645; H 0.9613 0.8121 0.7986"}, "gas": {"Zr(C11H19O4)2(OtBu)2": {"search": "The learned potential OrbMol-v2 relaxed 40 shaken starts, with any groups turned, and no other isomer tried. DFT relaxed the shape that it has in the crystal's start, and the potential's lowest. They ended within 0.3 kJ/mol.", "ligand_atoms_at_bonding_distance": "Zr has 6 O", "dipole_D": 0.35, "structure_Å": "Zr -0.435 0.685 0.179; O 3.428 2.062 -1.337; O 3.142 -1.569 1.522; O -0.299 -2.746 -2.645; O -3.136 -2.649 1.006; O 1.319 1.576 -0.643; O 1.159 -0.534 1.111; O -0.111 -0.872 -1.366; O -1.760 -0.847 0.844; O -0.546 1.748 1.804; O -1.686 1.590 -0.999; C 2.574 1.301 -0.618; C 2.413 -0.604 0.913; C -0.674 -1.991 -1.586; C -2.170 -1.964 0.357; C 3.170 0.257 0.095; C -1.698 -2.571 -0.810; C 4.268 3.707 -2.771; C 2.325 4.275 -1.285; C 2.019 2.708 -3.266; C 3.707 -3.466 2.768; C 1.543 -3.451 1.494; C 1.825 -2.012 3.571; C 0.885 -3.538 -4.500; C 2.134 -2.336 -2.682; C 0.577 -1.061 -4.235; C -4.674 -3.313 2.638; C -4.352 -0.860 2.218; C -2.529 -2.223 3.357; C -0.874 1.494 4.162; C 1.256 2.455 3.211; C -0.901 3.756 3.047; C -4.035 1.605 -1.407; C -2.375 1.301 -3.278; C -2.549 3.526 -2.100; C 2.961 3.199 -2.167; C 2.506 -2.624 2.346; C 0.849 -2.378 -3.508; C -3.657 -2.218 2.326; C -0.266 2.361 3.053; C -2.657 2.006 -1.946; H 4.244 0.108 0.018; H -2.100 -3.537 -1.102; H 4.747 2.919 -3.370; H 4.965 4.015 -1.979; H 4.068 4.571 -3.421; H 1.363 3.947 -0.873; H 2.160 5.182 -1.887; H 3.002 4.533 -0.456; H 1.054 2.383 -2.858; H 2.478 1.869 -3.812; H 1.843 3.526 -3.982; H 4.224 -3.869 1.885; H 3.375 -4.306 3.395; H 4.421 -2.858 3.343; H 2.051 -3.809 0.585; H 0.656 -2.876 1.201; H 1.216 -4.331 2.071; H 0.930 -1.444 3.291; H 2.523 -1.345 4.101; H 1.533 -2.818 4.261; H 1.037 -4.491 -3.972; H 1.711 -3.395 -5.212; H -0.059 -3.596 -5.060; H 2.253 -3.275 -2.119; H 2.144 -1.494 -1.979; H 2.996 -2.234 -3.360; H 0.586 -0.210 -3.544; H -0.399 -1.099 -4.741; H 1.354 -0.907 -5.000; H -4.185 -4.297 2.666; H -5.462 -3.337 1.871; H -5.140 -3.122 3.616; H -5.076 -0.870 1.389; H -3.636 -0.046 2.056; H -4.905 -0.665 3.151; H -2.016 -3.198 3.353; H -2.954 -2.063 4.361; H -1.797 -1.431 3.158; H -1.959 1.389 4.009; H -0.421 0.491 4.150; H -0.701 1.943 5.153; H 1.685 3.045 2.386; H 1.703 1.449 3.185; H 1.527 2.937 4.164; H -1.988 3.675 2.896; H -0.481 4.355 2.224; H -0.714 4.282 3.996; H -4.084 0.513 -1.274; H -4.211 2.083 -0.430; H -4.836 1.911 -2.099; H -1.372 1.568 -3.645; H -2.416 0.209 -3.145; H -3.115 1.591 -4.041; H -2.718 4.016 -1.128; H -3.291 3.906 -2.820; H -1.544 3.799 -2.455"}}}, "run_times": ["r²SCAN single point on a molecule, to choose its spin, in VASP (97 atoms): 80 s on 32 vCPUs (Intel Xeon).", "rev-vdW-DF2 relaxation of a crystal and its cell in VASP (388 atoms): 6,063 s on 32 vCPUs (AMD EPYC).", "single points on a crystal, up to r²SCAN+rVV10, in VASP (388 atoms): 1,876 s on 32 vCPUs (AMD EPYC).", "single points on a crystal, up to PBE0, in VASP (388 atoms): 16,436 s on 32 vCPUs (AMD EPYC).", "rev-vdW-DF2 single point on a molecule in its crystal's shape, in VASP, 2 runs (97 atoms): 164 to 272 s each on 32 vCPUs (AMD EPYC, Intel Xeon).", "a search of a molecule's shapes, with the learned potential OrbMol-v2 (97 atoms): 690 s on 8 vCPUs (AMD EPYC).", "rev-vdW-DF2 relaxation of a molecule in VASP, 2 runs (97 atoms): 2,082 to 3,064 s each on 32 vCPUs (AMD EPYC).", "single points on a molecule, up to r²SCAN+rVV10, in VASP (97 atoms): 747 s on 32 vCPUs (AMD EPYC).", "single points on a molecule, up to PBE0, in VASP (97 atoms): 2,086 s on 32 vCPUs (AMD EPYC)."]}